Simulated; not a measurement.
{"material": "amorphous P₀.₉Pr₀.₁O₂.₄ on GaN", "family": "amorphous insulators on GaN and silicon carbide", "design": {"channel": "GaN", "host": "P", "guest": "Pr", "share": 0.1, "nitrogen": 0}, "what": "one periodic stack of amorphous P₀.₉Pr₀.₁O₂.₄ and GaN(0001), with two interfaces", "formula": "Ga120Pr3H18N120O86P29", "method": "Quenched from the melt with the learned potential PET-MAD, and partly relaxed in r²SCAN (our DFT code) with the channel's inner planes held. The barriers use this stack's line-up, HSE06 edges for the channel, and dielectric-dependent PBE0 edges for the vibrating glass. The channel is two mirrored halves, whose backs are capped with hydrogen and face each other across a gap.", "check_against_measurements": {"summary": "Barriers for holes were compared with 18 photoemission values from three groups, mostly of simple oxides on GaN. A change of insulator within one group's values was 0.63 eV off, against 1.03 eV for predicting no change, but among the metal oxides alone it was hardly better than predicting no change. Barriers for electrons failed the same check (1.6 eV off, no better than no change), and oxynitrides, the interface's own dipole and the other properties are unchecked.", "properties": {"barrier for holes": {"bar": "missed, with an error in a change of 0.63 eV, where 0.5 was allowed and predicting no change gives 1.03", "least_change_taken_as_resolved": "0.65 eV"}}, "failed": {"barrier for electrons": "an error in a change of 1.63 eV, against a bar of 0.50 and 1.60 for predicting no change"}}, "known_limit": "Against 12 measured cases on GaN and SiC, ten of this method's conduction edges were within about 0.8 eV, as often high as low. MgO's was about 3 eV too low, and that of an oxide of Al and Ti 1.5 eV too high. So a change in the barrier for electrons between insulators was no better than predicting none. Where our DFT code holds a lanthanide's 4f shell in the core, it uses pslibrary's PAW files with an added f projector. That projector was set by agreement with VASP, so a repeat in VASP isn't wholly independent.", "caveats": ["The learned potential treated Pr as La. DFT has Pr with its 4f shell in the core, so the edges leave out any 4f levels.", "By our own rule, a cell is partly crystallised if its cations' strongest Bragg peak is over half a perfect crystal's. Glassy ones have 0.15 to 0.4 of it, and some lie between.", "The hybrid's gaps of these glasses can miss those of real films by about 2 eV either way. Silica's is 9.9 eV against a measured 8.9 (Afanas'ev and Stesmans, 2000), and MgO's barriers on GaN are 2.3 eV for holes and 0.1 for electrons, against a measured 1.2 and 2.8 (Supardan and colleagues, 2019)."], "quench_ps": 13.8, "partly_crystallised": false, "strongest_bragg_peak_of_the_cations": 0.216, "barriers_ev": {"electrons": 6.103, "holes": 0.199}, "r2scan_gap_at_one_k_point_ev": 0.189, "largest_force_left_ev_angstrom": 0.077, "structure_from_learned_potential": {"lattice_angstrom": [[9.567, 5.524, 0.0], [-9.567, 5.524, 0.0], [0.0, 0.0, 47.997]], "sites_fractional": [["Ga", 0.995, 0.5031, 0.5853], ["Ga", 0.1668, 0.835, 0.5827], ["Ga", 1.0, 0.9978, 0.584], ["Ga", 0.1656, 0.3325, 0.5848], ["Ga", 0.3309, 0.6651, 0.5836], ["Ga", 0.3277, 0.1614, 0.5838], ["Ga", 0.5012, 0.5003, 0.5845], ["Ga", 0.6657, 0.8302, 0.5844], ["Ga", 0.5014, 0.0016, 0.5847], ["Ga", 0.6639, 0.3242, 0.5832], ["Ga", 0.8336, 0.6672, 0.5794], ["Ga", 0.8301, 0.162, 0.5834], ["N", 0.163, 0.6644, 0.5716], ["N", 0.3358, 0.9995, 0.5702], ["N", 0.164, 0.168, 0.5706], ["N", 0.3333, 0.4984, 0.5717], ["N", 0.4989, 0.8321, 0.5722], ["N", 0.4976, 0.331, 0.5726], ["N", 0.6641, 0.6649, 0.5702], ["N", 0.8319, 0.9943, 0.5709], ["N", 0.6669, 0.1614, 0.5693], ["N", 0.8288, 0.4948, 0.5705], ["N", 0.0005, 0.8335, 0.5691], ["N", 0.9983, 0.3363, 0.5733], ["Ga", 0.1659, 0.6664, 0.5304], ["Ga", 0.3343, 0.0002, 0.5301], ["Ga", 0.1662, 0.1668, 0.5303], ["Ga", 0.3333, 0.4994, 0.5306], ["Ga", 0.5002, 0.8339, 0.5308], ["Ga", 0.4995, 0.3329, 0.5308], ["Ga", 0.6656, 0.6667, 0.5297], ["Ga", 0.8334, 0.9987, 0.5303], ["Ga", 0.6665, 0.1654, 0.5296], ["Ga", 0.833, 0.4984, 0.5298], ["Ga", 0.001, 0.8346, 0.5293], ["Ga", 0.9999, 0.3339, 0.531], ["N", 0.0, 0.5, 0.5171], ["N", 0.1667, 0.8333, 0.5171], ["N", 0.0, 0.0, 0.5171], ["N", 0.1667, 0.3333, 0.5171], ["N", 0.3333, 0.6667, 0.5171], ["N", 0.3333, 0.1667, 0.5171], ["N", 0.5, 0.5, 0.5171], ["N", 0.6667, 0.8333, 0.5171], ["N", 0.5, 0.0, 0.5171], ["N", 0.6667, 0.3333, 0.5171], ["N", 0.8333, 0.6667, 0.5171], ["N", 0.8333, 0.1667, 0.5171], ["Ga", 0.0, 0.5, 0.4763], ["Ga", 0.1667, 0.8333, 0.4763], ["Ga", 0.0, 0.0, 0.4763], ["Ga", 0.1667, 0.3333, 0.4763], ["Ga", 0.3333, 0.6667, 0.4763], ["Ga", 0.3333, 0.1667, 0.4763], ["Ga", 0.5, 0.5, 0.4763], ["Ga", 0.6667, 0.8333, 0.4763], ["Ga", 0.5, 0.0, 0.4763], ["Ga", 0.6667, 0.3333, 0.4763], ["Ga", 0.8333, 0.6667, 0.4763], ["Ga", 0.8333, 0.1667, 0.4763], ["N", 0.1667, 0.6667, 0.463], ["N", 0.3333, 1.0, 0.463], ["N", 0.1667, 0.1667, 0.463], ["N", 0.3333, 0.5, 0.463], ["N", 0.5, 0.8333, 0.463], ["N", 0.5, 0.3333, 0.463], ["N", 0.6667, 0.6667, 0.463], ["N", 0.8333, 1.0, 0.463], ["N", 0.6667, 0.1667, 0.463], ["N", 0.8333, 0.5, 0.463], ["N", 0.0, 0.8333, 0.463], ["N", 1.0, 0.3333, 0.463], ["Ga", 0.1667, 0.6667, 0.4222], ["Ga", 0.3333, 1.0, 0.4222], ["Ga", 0.1667, 0.1667, 0.4222], ["Ga", 0.3333, 0.5, 0.4222], ["Ga", 0.5, 0.8333, 0.4222], ["Ga", 0.5, 0.3333, 0.4222], ["Ga", 0.6667, 0.6667, 0.4222], ["Ga", 0.8333, 1.0, 0.4222], ["Ga", 0.6667, 0.1667, 0.4222], ["Ga", 0.8333, 0.5, 0.4222], ["Ga", 0.0, 0.8333, 0.4222], ["Ga", 1.0, 0.3333, 0.4222], ["N", 0.0, 0.5, 0.4089], ["N", 0.1667, 0.8333, 0.4089], ["N", 0.0, 0.0, 0.4089], ["N", 0.1667, 0.3333, 0.4089], ["N", 0.3333, 0.6667, 0.4089], ["N", 0.3333, 0.1667, 0.4089], ["N", 0.5, 0.5, 0.4089], ["N", 0.6667, 0.8333, 0.4089], ["N", 0.5, 0.0, 0.4089], ["N", 0.6667, 0.3333, 0.4089], ["N", 0.8333, 0.6667, 0.4089], ["N", 0.8333, 0.1667, 0.4089], ["Ga", 0.0, 0.5, 0.3681], ["Ga", 0.1667, 0.8333, 0.3681], ["Ga", 0.0, 0.0, 0.3681], ["Ga", 0.1667, 0.3333, 0.3681], ["Ga", 0.3333, 0.6667, 0.3681], ["Ga", 0.3333, 0.1667, 0.3681], ["Ga", 0.5, 0.5, 0.3681], ["Ga", 0.6667, 0.8333, 0.3681], ["Ga", 0.5, 0.0, 0.3681], ["Ga", 0.6667, 0.3333, 0.3681], ["Ga", 0.8333, 0.6667, 0.3681], ["Ga", 0.8333, 0.1667, 0.3681], ["N", 0.1667, 0.6667, 0.3548], ["N", 0.3333, 1.0, 0.3548], ["N", 0.1667, 0.1667, 0.3548], ["N", 0.3333, 0.5, 0.3548], ["N", 0.5, 0.8333, 0.3548], ["N", 0.5, 0.3333, 0.3548], ["N", 0.6667, 0.6667, 0.3548], ["N", 0.8333, 1.0, 0.3548], ["N", 0.6667, 0.1667, 0.3548], ["N", 0.8333, 0.5, 0.3548], ["N", 0.0, 0.8333, 0.3548], ["N", 1.0, 0.3333, 0.3548], ["H", 0.3333, 1.0, 0.3335], ["H", 0.1667, 0.1667, 0.3335], ["H", 0.3333, 0.5, 0.3335], ["H", 0.5, 0.8333, 0.3335], ["H", 0.6667, 0.6667, 0.3335], ["H", 0.6667, 0.1667, 0.3335], ["H", 0.8333, 0.5, 0.3335], ["H", 0.0, 0.8333, 0.3335], ["H", 1.0, 0.3333, 0.3335], ["Ga", 0.0045, 0.5012, 0.9993], ["Ga", 0.1636, 0.834, 0.9993], ["Ga", 0.004, 0.9999, 0.0005], ["Ga", 0.1683, 0.3357, 0.0004], ["Ga", 0.3353, 0.6692, 0.0023], ["Ga", 0.3383, 0.1712, 0.001], ["Ga", 0.5017, 0.5045, 0.0008], ["Ga", 0.6716, 0.8402, 0.9994], ["Ga", 0.4987, 0.9985, 0.0007], ["Ga", 0.6685, 0.3333, 0.0023], ["Ga", 0.8335, 0.6658, 0.0012], ["Ga", 0.8325, 0.1642, 0.0003], ["N", 0.1668, 0.6701, 0.0134], ["N", 0.3314, 0.0006, 0.0129], ["N", 0.1706, 0.1705, 0.0127], ["N", 0.3352, 0.5009, 0.0141], ["N", 0.5027, 0.8347, 0.0135], ["N", 0.5035, 0.3392, 0.014], ["N", 0.6675, 0.6706, 0.0128], ["N", 0.8393, 0.0019, 0.0136], ["N", 0.6651, 0.1644, 0.0138], ["N", 0.8376, 0.4991, 0.0131], ["N", 0.998, 0.8316, 0.014], ["N", 0.9992, 0.3325, 0.0129], ["Ga", 0.1661, 0.6673, 0.0541], ["Ga", 0.3327, 0.9996, 0.054], ["Ga", 0.1671, 0.1674, 0.054], ["Ga", 0.3336, 0.4997, 0.0546], ["Ga", 0.5009, 0.8336, 0.0543], ["Ga", 0.5003, 0.3344, 0.0546], ["Ga", 0.6668, 0.6677, 0.054], ["Ga", 0.8343, 0.0001, 0.0541], ["Ga", 0.6666, 0.1658, 0.0544], ["Ga", 0.8347, 0.5001, 0.0542], ["Ga", 0.0, 0.8333, 0.0544], ["Ga", 0.9997, 0.3332, 0.0539], ["N", 0.0, 0.5, 0.0674], ["N", 0.1667, 0.8333, 0.0674], ["N", 0.0, 0.0, 0.0674], ["N", 0.1667, 0.3333, 0.0674], ["N", 0.3333, 0.6667, 0.0674], ["N", 0.3333, 0.1667, 0.0674], ["N", 0.5, 0.5, 0.0674], ["N", 0.6667, 0.8333, 0.0674], ["N", 0.5, 0.0, 0.0674], ["N", 0.6667, 0.3333, 0.0674], ["N", 0.8333, 0.6667, 0.0674], ["N", 0.8333, 0.1667, 0.0674], ["Ga", 0.0, 0.5, 0.1082], ["Ga", 0.1667, 0.8333, 0.1082], ["Ga", 0.0, 0.0, 0.1082], ["Ga", 0.1667, 0.3333, 0.1082], ["Ga", 0.3333, 0.6667, 0.1082], ["Ga", 0.3333, 0.1667, 0.1082], ["Ga", 0.5, 0.5, 0.1082], ["Ga", 0.6667, 0.8333, 0.1082], ["Ga", 0.5, 0.0, 0.1082], ["Ga", 0.6667, 0.3333, 0.1082], ["Ga", 0.8333, 0.6667, 0.1082], ["Ga", 0.8333, 0.1667, 0.1082], ["N", 0.1667, 0.6667, 0.1216], ["N", 0.3333, 1.0, 0.1216], ["N", 0.1667, 0.1667, 0.1216], ["N", 0.3333, 0.5, 0.1216], ["N", 0.5, 0.8333, 0.1216], ["N", 0.5, 0.3333, 0.1216], ["N", 0.6667, 0.6667, 0.1216], ["N", 0.8333, 1.0, 0.1216], ["N", 0.6667, 0.1667, 0.1216], ["N", 0.8333, 0.5, 0.1216], ["N", 0.0, 0.8333, 0.1216], ["N", 1.0, 0.3333, 0.1216], ["Ga", 0.1667, 0.6667, 0.1623], ["Ga", 0.3333, 1.0, 0.1623], ["Ga", 0.1667, 0.1667, 0.1623], ["Ga", 0.3333, 0.5, 0.1623], ["Ga", 0.5, 0.8333, 0.1623], ["Ga", 0.5, 0.3333, 0.1623], ["Ga", 0.6667, 0.6667, 0.1623], ["Ga", 0.8333, 1.0, 0.1623], ["Ga", 0.6667, 0.1667, 0.1623], ["Ga", 0.8333, 0.5, 0.1623], ["Ga", 0.0, 0.8333, 0.1623], ["Ga", 1.0, 0.3333, 0.1623], ["N", 0.0, 0.5, 0.1757], ["N", 0.1667, 0.8333, 0.1757], ["N", 0.0, 0.0, 0.1757], ["N", 0.1667, 0.3333, 0.1757], ["N", 0.3333, 0.6667, 0.1757], ["N", 0.3333, 0.1667, 0.1757], ["N", 0.5, 0.5, 0.1757], ["N", 0.6667, 0.8333, 0.1757], ["N", 0.5, 0.0, 0.1757], ["N", 0.6667, 0.3333, 0.1757], ["N", 0.8333, 0.6667, 0.1757], ["N", 0.8333, 0.1667, 0.1757], ["Ga", 0.0, 0.5, 0.2164], ["Ga", 0.1667, 0.8333, 0.2164], ["Ga", 0.0, 0.0, 0.2164], ["Ga", 0.1667, 0.3333, 0.2164], ["Ga", 0.3333, 0.6667, 0.2164], ["Ga", 0.3333, 0.1667, 0.2164], ["Ga", 0.5, 0.5, 0.2164], ["Ga", 0.6667, 0.8333, 0.2164], ["Ga", 0.5, 0.0, 0.2164], ["Ga", 0.6667, 0.3333, 0.2164], ["Ga", 0.8333, 0.6667, 0.2164], ["Ga", 0.8333, 0.1667, 0.2164], ["N", 0.1667, 0.6667, 0.2298], ["N", 0.3333, 1.0, 0.2298], ["N", 0.1667, 0.1667, 0.2298], ["N", 0.3333, 0.5, 0.2298], ["N", 0.5, 0.8333, 0.2298], ["N", 0.5, 0.3333, 0.2298], ["N", 0.6667, 0.6667, 0.2298], ["N", 0.8333, 1.0, 0.2298], ["N", 0.6667, 0.1667, 0.2298], ["N", 0.8333, 0.5, 0.2298], ["N", 0.0, 0.8333, 0.2298], ["N", 1.0, 0.3333, 0.2298], ["H", 0.3333, 1.0, 0.251], ["H", 0.1667, 0.1667, 0.251], ["H", 0.3333, 0.5, 0.251], ["H", 0.5, 0.8333, 0.251], ["H", 0.6667, 0.6667, 0.251], ["H", 0.6667, 0.1667, 0.251], ["H", 0.8333, 0.5, 0.251], ["H", 0.0, 0.8333, 0.251], ["H", 1.0, 0.3333, 0.251], ["O", 0.2979, 0.7538, 0.6685], ["Pr", 0.2685, 0.9705, 0.8751], ["O", 0.7429, 0.4786, 0.6537], ["O", 0.3087, 0.6458, 0.6214], ["O", 0.2241, 0.1024, 0.8171], ["O", 0.4702, 0.7316, 0.9147], ["O", 0.9241, 0.6844, 0.6664], ["P", 0.4869, 0.9881, 0.932], ["O", 0.4674, 0.1505, 0.7301], ["P", 0.1352, 0.34, 0.6536], ["O", 0.1623, 0.8564, 0.6205], ["O", 0.802, 0.6224, 0.9641], ["P", 0.8296, 0.6439, 0.9327], ["O", 0.7604, 0.1593, 0.7958], ["O", 0.1823, 0.3757, 0.962], ["O", 0.2279, 0.0988, 0.7272], ["O", 0.5328, 0.9728, 0.706], ["P", 0.7906, 0.5726, 0.8455], ["O", 0.6854, 0.2871, 0.6194], ["P", 0.5077, 0.9036, 0.8336], ["O", 0.5291, 0.0272, 0.6225], ["O", 0.6445, 0.2716, 0.8339], ["O", 0.7284, 0.553, 0.7064], ["P", 0.2577, 0.642, 0.8499], ["O", 0.258, 0.3062, 0.7863], ["P", 0.7599, 0.5896, 0.6776], ["O", 0.5314, 0.3685, 0.9252], ["O", 0.9746, 0.0637, 0.8203], ["O", 0.8388, 0.1146, 0.6197], ["O", 0.7492, 0.4864, 0.7645], ["O", 0.6031, 0.0573, 0.7552], ["P", 0.6589, 0.0278, 0.7827], ["O", 0.1232, 0.8257, 0.9614], ["O", 0.6862, 0.8742, 0.9618], ["O", 0.8686, 0.2668, 0.8468], ["O", 0.9432, 0.4736, 0.793], ["O", 0.8417, 0.7018, 0.8608], ["O", 0.6871, 0.6702, 0.664], ["O", 0.0299, 0.9884, 0.6214], ["O", 0.3748, 0.901, 0.9123], ["O", 0.5239, 0.5288, 0.6238], ["Pr", 0.0384, 0.0222, 0.6975], ["P", 0.1846, 0.5101, 0.9528], ["O", 0.8638, 0.0198, 0.9236], ["O", 0.1599, 0.2539, 0.6737], ["O", 0.3724, 0.1579, 0.7743], ["O", 0.4557, 0.9638, 0.9631], ["O", 0.9719, 0.1417, 0.7658], ["P", 0.3605, 0.5987, 0.9044], ["O", 0.4281, 0.9758, 0.8418], ["O", 0.809, 0.5871, 0.8131], ["O", 0.6969, 0.2589, 0.8848], ["O", 0.2917, 0.1219, 0.6208], ["O", 0.3958, 0.737, 0.8328], ["P", 0.3172, 0.2228, 0.797], ["P", 0.8842, 0.5934, 0.6381], ["O", 0.3809, 0.2008, 0.9626], ["O", 0.5251, 0.9258, 0.7992], ["P", 0.0132, 0.8332, 0.7584], ["P", 0.8442, 0.1444, 0.6508], ["O", 0.4151, 0.4874, 0.91], ["P", 0.1003, 0.11, 0.8385], ["O", 0.1643, 0.2633, 0.8449], ["O", 0.2092, 0.4964, 0.6636], ["O", 0.8031, 0.1384, 0.9629], ["O", 0.0474, 0.5036, 0.9607], ["O", 0.7239, 0.9347, 0.7737], ["O", 0.7168, 0.16, 0.6587], ["P", 0.531, 0.3112, 0.8413], ["O", 0.8407, 0.6691, 0.6178], ["O", 0.3426, 0.9316, 0.7449], ["O", 0.1634, 0.945, 0.7673], ["O", 0.1636, 0.5232, 0.8322], ["O", 0.6762, 0.6277, 0.9218], ["O", 0.1773, 0.9932, 0.9209], ["O", 0.1749, 0.3357, 0.6234], ["O", 0.1605, 0.9815, 0.6634], ["O", 0.8634, 0.0471, 0.6687], ["O", 0.9849, 0.7043, 0.7759], ["P", 0.769, 0.3062, 0.8582], ["O", 0.2109, 0.5235, 0.9201], ["O", 0.4643, 0.3162, 0.8126], ["O", 0.4967, 0.5162, 0.9609], ["O", 0.9145, 0.885, 0.7714], ["O", 0.3108, 0.6419, 0.9643], ["P", 0.3053, 0.0583, 0.7475], ["O", 0.9963, 0.8187, 0.7277], ["P", 0.5158, 0.2528, 0.9465], ["Pr", 0.0163, 0.2998, 0.8084], ["O", 0.6202, 0.4715, 0.8494], ["O", 0.9729, 0.5392, 0.6257], ["O", 0.6492, 0.7937, 0.6234], ["O", 0.208, 0.7275, 0.8648], ["O", 0.5042, 0.1861, 0.6592], ["P", 0.8625, 0.5428, 0.7848], ["O", 0.9749, 0.3017, 0.6542], ["O", 0.0443, 0.0031, 0.9631], ["O", 0.0968, 0.0129, 0.8609], ["O", 0.4654, 0.6597, 0.6599], ["O", 0.4258, 0.2248, 0.8624], ["P", 0.5939, 0.1645, 0.6403], ["O", 0.3171, 0.574, 0.8737], ["O", 0.5078, 0.1428, 0.926], ["O", 0.849, 0.4761, 0.855], ["O", 0.9333, 0.804, 0.9284], ["O", 0.857, 0.5477, 0.9172], ["O", 0.6388, 0.9327, 0.8464], ["P", 0.1638, 0.9885, 0.6325], ["P", 0.3163, 0.6522, 0.6531], ["P", 0.8726, 0.9937, 0.7585], ["O", 0.6468, 0.3115, 0.9638], ["P", 0.5809, 0.6622, 0.641], ["O", 0.8485, 0.9663, 0.7279], ["P", 0.7598, 0.0097, 0.9433], ["P", 0.5321, 0.5089, 0.9309], ["O", 0.6314, 0.0062, 0.9256], ["P", 0.0779, 0.9139, 0.9434], ["P", 0.4954, 0.0253, 0.7302]]}, "structure_after_r2scan": {"lattice_angstrom": [[9.567, 5.524, 0.0], [-9.567, 5.524, 0.0], [0.0, 0.0, 47.997]], "sites_fractional": [["Ga", 0.9959, 0.503, 0.5857], ["Ga", 0.1672, 0.8352, 0.5836], ["Ga", 0.9998, 0.9978, 0.5843], ["Ga", 0.1662, 0.3327, 0.5854], ["Ga", 0.3318, 0.6652, 0.5839], ["Ga", 0.3276, 0.1609, 0.5847], ["Ga", 0.5019, 0.5001, 0.5849], ["Ga", 0.6663, 0.8298, 0.5851], ["Ga", 0.5024, 0.0019, 0.585], ["Ga", 0.666, 0.3245, 0.5838], ["Ga", 0.8342, 0.6668, 0.5799], ["Ga", 0.8307, 0.162, 0.5841], ["N", 0.164, 0.6651, 0.5718], ["N", 0.3362, 0.9994, 0.5706], ["N", 0.1646, 0.1682, 0.5708], ["N", 0.3342, 0.4984, 0.5717], ["N", 0.5001, 0.8324, 0.5723], ["N", 0.4985, 0.3303, 0.573], ["N", 0.6649, 0.6648, 0.5703], ["N", 0.8318, 0.9941, 0.5711], ["N", 0.6679, 0.1615, 0.5693], ["N", 0.83, 0.4948, 0.5705], ["N", 0.001, 0.8333, 0.5692], ["N", 0.999, 0.3361, 0.5733], ["Ga", 0.1659, 0.6666, 0.5307], ["Ga", 0.3343, 0.0002, 0.5304], ["Ga", 0.1664, 0.167, 0.5306], ["Ga", 0.3334, 0.4994, 0.5308], ["Ga", 0.5005, 0.8341, 0.5311], ["Ga", 0.4995, 0.3327, 0.5312], ["Ga", 0.6657, 0.6668, 0.53], ["Ga", 0.8332, 0.9987, 0.5306], ["Ga", 0.6666, 0.1654, 0.5298], ["Ga", 0.8331, 0.4984, 0.53], ["Ga", 0.001, 0.8345, 0.5296], ["Ga", 0.9999, 0.3339, 0.5313], ["N", 0.0, 0.5, 0.5171], ["N", 0.1667, 0.8333, 0.5171], ["N", 0.0, 0.0, 0.5171], ["N", 0.1667, 0.3333, 0.5171], ["N", 0.3333, 0.6667, 0.5171], ["N", 0.3333, 0.1667, 0.5171], ["N", 0.5, 0.5, 0.5171], ["N", 0.6667, 0.8333, 0.5171], ["N", 0.5, 0.0, 0.5171], ["N", 0.6667, 0.3333, 0.5171], ["N", 0.8333, 0.6667, 0.5171], ["N", 0.8333, 0.1667, 0.5171], ["Ga", 0.0, 0.5, 0.4763], ["Ga", 0.1667, 0.8333, 0.4763], ["Ga", 0.0, 0.0, 0.4763], ["Ga", 0.1667, 0.3333, 0.4763], ["Ga", 0.3333, 0.6667, 0.4763], ["Ga", 0.3333, 0.1667, 0.4763], ["Ga", 0.5, 0.5, 0.4763], ["Ga", 0.6667, 0.8333, 0.4763], ["Ga", 0.5, 0.0, 0.4763], ["Ga", 0.6667, 0.3333, 0.4763], ["Ga", 0.8333, 0.6667, 0.4763], ["Ga", 0.8333, 0.1667, 0.4763], ["N", 0.1667, 0.6667, 0.463], ["N", 0.3333, 1.0, 0.463], ["N", 0.1667, 0.1667, 0.463], ["N", 0.3333, 0.5, 0.463], ["N", 0.5, 0.8333, 0.463], ["N", 0.5, 0.3333, 0.463], ["N", 0.6667, 0.6667, 0.463], ["N", 0.8333, 1.0, 0.463], ["N", 0.6667, 0.1667, 0.463], ["N", 0.8333, 0.5, 0.463], ["N", 0.0, 0.8333, 0.463], ["N", 1.0, 0.3333, 0.463], ["Ga", 0.1667, 0.6667, 0.4222], ["Ga", 0.3333, 1.0, 0.4222], ["Ga", 0.1667, 0.1667, 0.4222], ["Ga", 0.3333, 0.5, 0.4222], ["Ga", 0.5, 0.8333, 0.4222], ["Ga", 0.5, 0.3333, 0.4222], ["Ga", 0.6667, 0.6667, 0.4222], ["Ga", 0.8333, 1.0, 0.4222], ["Ga", 0.6667, 0.1667, 0.4222], ["Ga", 0.8333, 0.5, 0.4222], ["Ga", 0.0, 0.8333, 0.4222], ["Ga", 1.0, 0.3333, 0.4222], ["N", 0.0, 0.5, 0.4089], ["N", 0.1667, 0.8333, 0.4089], ["N", 0.0, 0.0, 0.4089], ["N", 0.1667, 0.3333, 0.4089], ["N", 0.3333, 0.6667, 0.4089], ["N", 0.3333, 0.1667, 0.4089], ["N", 0.5, 0.5, 0.4089], ["N", 0.6667, 0.8333, 0.4089], ["N", 0.5, 0.0, 0.4089], ["N", 0.6667, 0.3333, 0.4089], ["N", 0.8333, 0.6667, 0.4089], ["N", 0.8333, 0.1667, 0.4089], ["Ga", 0.0, 0.5, 0.3681], ["Ga", 0.1667, 0.8333, 0.3681], ["Ga", 0.0, 0.0, 0.3681], ["Ga", 0.1667, 0.3333, 0.3681], ["Ga", 0.3333, 0.6667, 0.3681], ["Ga", 0.3333, 0.1667, 0.3681], ["Ga", 0.5, 0.5, 0.3681], ["Ga", 0.6667, 0.8333, 0.3681], ["Ga", 0.5, 0.0, 0.3681], ["Ga", 0.6667, 0.3333, 0.3681], ["Ga", 0.8333, 0.6667, 0.3681], ["Ga", 0.8333, 0.1667, 0.3681], ["N", 0.1667, 0.6667, 0.3548], ["N", 0.3333, 1.0, 0.3548], ["N", 0.1667, 0.1667, 0.3548], ["N", 0.3333, 0.5, 0.3548], ["N", 0.5, 0.8333, 0.3548], ["N", 0.5, 0.3333, 0.3548], ["N", 0.6667, 0.6667, 0.3548], ["N", 0.8333, 1.0, 0.3548], ["N", 0.6667, 0.1667, 0.3548], ["N", 0.8333, 0.5, 0.3548], ["N", 0.0, 0.8333, 0.3548], ["N", 1.0, 0.3333, 0.3548], ["H", 0.3333, 1.0, 0.3335], ["H", 0.1667, 0.1667, 0.3335], ["H", 0.3333, 0.5, 0.3335], ["H", 0.5, 0.8333, 0.3335], ["H", 0.6667, 0.6667, 0.3335], ["H", 0.6667, 0.1667, 0.3335], ["H", 0.8333, 0.5, 0.3335], ["H", 0.0, 0.8333, 0.3335], ["H", 1.0, 0.3333, 0.3335], ["Ga", 0.0034, 0.5014, 0.9991], ["Ga", 0.1628, 0.8345, 0.999], ["Ga", 0.004, 0.0006, 0.0005], ["Ga", 0.1676, 0.336, 0.0004], ["Ga", 0.334, 0.6692, 0.0021], ["Ga", 0.3384, 0.1723, 0.0006], ["Ga", 0.5017, 0.5058, 0.0004], ["Ga", 0.6712, 0.8406, 0.9989], ["Ga", 0.4977, 0.9986, 0.9994], ["Ga", 0.6678, 0.3343, 0.0022], ["Ga", 0.8333, 0.6676, 0.0014], ["Ga", 0.8317, 0.1648, 0.9999], ["N", 0.1657, 0.6707, 0.0135], ["N", 0.3314, 0.0013, 0.0127], ["N", 0.1711, 0.1714, 0.0129], ["N", 0.3351, 0.5014, 0.0142], ["N", 0.5019, 0.8355, 0.0132], ["N", 0.5032, 0.3405, 0.0141], ["N", 0.6668, 0.6718, 0.0131], ["N", 0.839, 0.0027, 0.0136], ["N", 0.6638, 0.1646, 0.0136], ["N", 0.8371, 0.5003, 0.013], ["N", 0.9983, 0.8328, 0.0143], ["N", 0.9984, 0.3327, 0.0131], ["Ga", 0.1659, 0.6675, 0.0539], ["Ga", 0.3328, 0.9997, 0.0536], ["Ga", 0.1673, 0.1676, 0.0538], ["Ga", 0.3337, 0.4999, 0.0544], ["Ga", 0.5008, 0.834, 0.0539], ["Ga", 0.5002, 0.3346, 0.0544], ["Ga", 0.6663, 0.6678, 0.0538], ["Ga", 0.8342, 0.0002, 0.0539], ["Ga", 0.666, 0.1656, 0.0541], ["Ga", 0.8347, 0.5002, 0.054], ["Ga", 0.0, 0.8334, 0.0543], ["Ga", 0.9994, 0.3331, 0.0537], ["N", 0.0, 0.5, 0.0674], ["N", 0.1667, 0.8333, 0.0674], ["N", 0.0, 0.0, 0.0674], ["N", 0.1667, 0.3333, 0.0674], ["N", 0.3333, 0.6667, 0.0674], ["N", 0.3333, 0.1667, 0.0674], ["N", 0.5, 0.5, 0.0674], ["N", 0.6667, 0.8333, 0.0674], ["N", 0.5, 0.0, 0.0674], ["N", 0.6667, 0.3333, 0.0674], ["N", 0.8333, 0.6667, 0.0674], ["N", 0.8333, 0.1667, 0.0674], ["Ga", 0.0, 0.5, 0.1082], ["Ga", 0.1667, 0.8333, 0.1082], ["Ga", 0.0, 0.0, 0.1082], ["Ga", 0.1667, 0.3333, 0.1082], ["Ga", 0.3333, 0.6667, 0.1082], ["Ga", 0.3333, 0.1667, 0.1082], ["Ga", 0.5, 0.5, 0.1082], ["Ga", 0.6667, 0.8333, 0.1082], ["Ga", 0.5, 0.0, 0.1082], ["Ga", 0.6667, 0.3333, 0.1082], ["Ga", 0.8333, 0.6667, 0.1082], ["Ga", 0.8333, 0.1667, 0.1082], ["N", 0.1667, 0.6667, 0.1216], ["N", 0.3333, 1.0, 0.1216], ["N", 0.1667, 0.1667, 0.1216], ["N", 0.3333, 0.5, 0.1216], ["N", 0.5, 0.8333, 0.1216], ["N", 0.5, 0.3333, 0.1216], ["N", 0.6667, 0.6667, 0.1216], ["N", 0.8333, 1.0, 0.1216], ["N", 0.6667, 0.1667, 0.1216], ["N", 0.8333, 0.5, 0.1216], ["N", 0.0, 0.8333, 0.1216], ["N", 1.0, 0.3333, 0.1216], ["Ga", 0.1667, 0.6667, 0.1623], ["Ga", 0.3333, 1.0, 0.1623], ["Ga", 0.1667, 0.1667, 0.1623], ["Ga", 0.3333, 0.5, 0.1623], ["Ga", 0.5, 0.8333, 0.1623], ["Ga", 0.5, 0.3333, 0.1623], ["Ga", 0.6667, 0.6667, 0.1623], ["Ga", 0.8333, 1.0, 0.1623], ["Ga", 0.6667, 0.1667, 0.1623], ["Ga", 0.8333, 0.5, 0.1623], ["Ga", 0.0, 0.8333, 0.1623], ["Ga", 1.0, 0.3333, 0.1623], ["N", 0.0, 0.5, 0.1757], ["N", 0.1667, 0.8333, 0.1757], ["N", 0.0, 0.0, 0.1757], ["N", 0.1667, 0.3333, 0.1757], ["N", 0.3333, 0.6667, 0.1757], ["N", 0.3333, 0.1667, 0.1757], ["N", 0.5, 0.5, 0.1757], ["N", 0.6667, 0.8333, 0.1757], ["N", 0.5, 0.0, 0.1757], ["N", 0.6667, 0.3333, 0.1757], ["N", 0.8333, 0.6667, 0.1757], ["N", 0.8333, 0.1667, 0.1757], ["Ga", 0.0, 0.5, 0.2164], ["Ga", 0.1667, 0.8333, 0.2164], ["Ga", 0.0, 0.0, 0.2164], ["Ga", 0.1667, 0.3333, 0.2164], ["Ga", 0.3333, 0.6667, 0.2164], ["Ga", 0.3333, 0.1667, 0.2164], ["Ga", 0.5, 0.5, 0.2164], ["Ga", 0.6667, 0.8333, 0.2164], ["Ga", 0.5, 0.0, 0.2164], ["Ga", 0.6667, 0.3333, 0.2164], ["Ga", 0.8333, 0.6667, 0.2164], ["Ga", 0.8333, 0.1667, 0.2164], ["N", 0.1667, 0.6667, 0.2298], ["N", 0.3333, 1.0, 0.2298], ["N", 0.1667, 0.1667, 0.2298], ["N", 0.3333, 0.5, 0.2298], ["N", 0.5, 0.8333, 0.2298], ["N", 0.5, 0.3333, 0.2298], ["N", 0.6667, 0.6667, 0.2298], ["N", 0.8333, 1.0, 0.2298], ["N", 0.6667, 0.1667, 0.2298], ["N", 0.8333, 0.5, 0.2298], ["N", 0.0, 0.8333, 0.2298], ["N", 1.0, 0.3333, 0.2298], ["H", 0.3333, 1.0, 0.251], ["H", 0.1667, 0.1667, 0.251], ["H", 0.3333, 0.5, 0.251], ["H", 0.5, 0.8333, 0.251], ["H", 0.6667, 0.6667, 0.251], ["H", 0.6667, 0.1667, 0.251], ["H", 0.8333, 0.5, 0.251], ["H", 0.0, 0.8333, 0.251], ["H", 1.0, 0.3333, 0.251], ["O", 0.3098, 0.7619, 0.6684], ["Pr", 0.2518, 0.9704, 0.8738], ["O", 0.7498, 0.4777, 0.6551], ["O", 0.3152, 0.649, 0.6216], ["O", 0.2223, 0.1109, 0.8274], ["O", 0.4603, 0.7304, 0.9184], ["O", 0.9302, 0.6875, 0.666], ["P", 0.4849, 0.9905, 0.9308], ["O", 0.4559, 0.1785, 0.737], ["P", 0.1386, 0.3442, 0.6541], ["O", 0.1595, 0.8556, 0.6212], ["O", 0.7977, 0.6353, 0.9645], ["P", 0.8287, 0.6516, 0.9331], ["O", 0.767, 0.1692, 0.801], ["O", 0.1771, 0.3724, 0.9623], ["O", 0.2167, 0.1217, 0.7352], ["O", 0.5337, 0.0106, 0.7129], ["P", 0.793, 0.5775, 0.8501], ["O", 0.6978, 0.2888, 0.6195], ["P", 0.495, 0.9243, 0.8356], ["O", 0.5327, 0.0301, 0.6226], ["O", 0.6468, 0.2724, 0.8415], ["O", 0.7425, 0.5631, 0.7074], ["P", 0.2593, 0.6527, 0.8508], ["O", 0.2553, 0.3162, 0.7973], ["P", 0.7679, 0.5924, 0.6783], ["O", 0.5322, 0.3734, 0.9253], ["O", 0.9685, 0.0672, 0.8243], ["O", 0.8431, 0.1139, 0.62], ["O", 0.7401, 0.4882, 0.769], ["O", 0.5957, 0.0964, 0.7627], ["P", 0.6615, 0.0481, 0.7858], ["O", 0.117, 0.8232, 0.9616], ["O", 0.6845, 0.8752, 0.9616], ["O", 0.8781, 0.2757, 0.8517], ["O", 0.943, 0.4872, 0.7968], ["O", 0.8462, 0.7086, 0.865], ["O", 0.6883, 0.6661, 0.6642], ["O", 0.0269, 0.9871, 0.6215], ["O", 0.3746, 0.91, 0.9105], ["O", 0.526, 0.527, 0.6239], ["Pr", 0.0531, 0.0374, 0.7009], ["P", 0.1778, 0.5059, 0.9528], ["O", 0.8648, 0.0236, 0.9242], ["O", 0.1679, 0.2611, 0.674], ["O", 0.3608, 0.1666, 0.7825], ["O", 0.4509, 0.962, 0.9621], ["O", 0.9741, 0.1575, 0.7695], ["P", 0.3568, 0.6014, 0.9056], ["O", 0.3952, 0.9796, 0.8369], ["O", 0.7983, 0.5875, 0.8176], ["O", 0.7234, 0.2811, 0.8919], ["O", 0.2891, 0.1207, 0.6215], ["O", 0.4019, 0.7548, 0.836], ["P", 0.3136, 0.2299, 0.8069], ["P", 0.8873, 0.5921, 0.6385], ["O", 0.3836, 0.2047, 0.9626], ["O", 0.5357, 0.9338, 0.8023], ["P", 0.0047, 0.8452, 0.7622], ["P", 0.8496, 0.1431, 0.6513], ["O", 0.4142, 0.4914, 0.9101], ["P", 0.0807, 0.1131, 0.8458], ["O", 0.1409, 0.2648, 0.8528], ["O", 0.2081, 0.5014, 0.6635], ["O", 0.7957, 0.1378, 0.9629], ["O", 0.0402, 0.4985, 0.9608], ["O", 0.7187, 0.9599, 0.7706], ["O", 0.7196, 0.1559, 0.6591], ["P", 0.5351, 0.3132, 0.8494], ["O", 0.8382, 0.6624, 0.618], ["O", 0.3371, 0.9562, 0.7508], ["O", 0.1502, 0.9577, 0.7733], ["O", 0.1741, 0.5354, 0.8321], ["O", 0.676, 0.6332, 0.9217], ["O", 0.1823, 0.9971, 0.9219], ["O", 0.1784, 0.3407, 0.6238], ["O", 0.1542, 0.9808, 0.6641], ["O", 0.8723, 0.048, 0.6691], ["O", 0.9694, 0.7146, 0.7794], ["P", 0.7818, 0.3168, 0.8639], ["O", 0.2041, 0.5194, 0.9204], ["O", 0.4642, 0.3178, 0.8212], ["O", 0.4958, 0.5192, 0.9609], ["O", 0.8989, 0.8945, 0.7724], ["O", 0.3023, 0.6377, 0.9647], ["P", 0.294, 0.0772, 0.7549], ["O", 0.003, 0.8356, 0.7311], ["P", 0.5184, 0.258, 0.9462], ["Pr", 0.0175, 0.307, 0.8125], ["O", 0.6251, 0.4739, 0.8571], ["O", 0.978, 0.5408, 0.6258], ["O", 0.6503, 0.7915, 0.6239], ["O", 0.2013, 0.7303, 0.8659], ["O", 0.5129, 0.1945, 0.6585], ["P", 0.8549, 0.5483, 0.7889], ["O", 0.9773, 0.302, 0.6546], ["O", 0.0476, 0.0071, 0.9636], ["O", 0.0708, 0.0132, 0.8681], ["O", 0.4663, 0.6542, 0.6604], ["O", 0.431, 0.226, 0.8707], ["P", 0.6017, 0.1674, 0.6405], ["O", 0.3185, 0.5842, 0.8749], ["O", 0.5129, 0.1482, 0.9264], ["O", 0.8583, 0.4858, 0.8584], ["O", 0.9332, 0.8114, 0.9283], ["O", 0.8603, 0.554, 0.9195], ["O", 0.6156, 0.976, 0.8538], ["P", 0.1599, 0.9877, 0.6333], ["P", 0.3215, 0.6554, 0.6534], ["P", 0.8745, 0.0152, 0.7594], ["O", 0.6487, 0.3194, 0.9639], ["P", 0.5829, 0.6594, 0.6414], ["O", 0.8649, 0.9975, 0.7283], ["P", 0.7566, 0.011, 0.9429], ["P", 0.5318, 0.5134, 0.9308], ["O", 0.6291, 0.0055, 0.9251], ["P", 0.0783, 0.9168, 0.9434], ["P", 0.4907, 0.0587, 0.737]]}, "definitions": "The barrier for holes is the channel's valence edge less the insulator's, and that for electrons is the insulator's conduction edge less the channel's. By our own rule, the glass's valence edge passes over one filled level for every 20 anions, which in oxides usually puts it 0.2 to 0.7 eV under the highest, and with nitrogen can put it further. Its conduction edge passes over up to as many empty levels that are spread over fewer than ten atoms.", "run_times": ["r²SCAN and HSE06 on the channel's crystal in our DFT code (4 atoms): 11 s on 16 vCPUs (Intel Xeon).", "melt, quench and vibrations of the glass with PET-MAD, 6 runs (109 atoms): 1,444 to 2,428 s each on 4 vCPUs (AMD EPYC, Intel Xeon).", "r²SCAN relaxation of the glass in our DFT code, 6 runs (109 atoms): 624 to 839 s each on 16 vCPUs (Intel Xeon).", "levels of the glass in our DFT code, once with HSE06 and twice with dielectric-dependent PBE0, 6 runs (109 atoms): 352 to 709 s each on 16 vCPUs (Intel Xeon).", "melt and quench of the insulator on the channel with PET-MAD, 10 runs (286 atoms): 937 to 1,211 s each on 16 vCPUs (AMD EPYC, Intel Xeon).", "r²SCAN relaxation of the stack in our DFT code, 10 runs (376 atoms): 706 to 2,270 s each on 16 vCPUs (Intel Xeon)."]}